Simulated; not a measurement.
{"formula": "Y2AgZn5", "space_group": "Cmcm", "property": "electric field gradients and quadrupole couplings", "method": {"name": "r²SCAN", "program": "dft", "known_error": "In our tests on 74 crystals, 83 quadrupole couplings of various elements lay typically 10% from the measured ones, and within 25% four times in five, though small ones can be far off."}, "notes": ["The gradients are for atoms at rest. Vzz is the tensor's principal value of largest size. A coupling is the size of eQVzz/h, for the isotope's tabulated quadrupole moment Q (Stone, IAEA, INDC(NDS)-0833, 2021). A site's number counts its element's sites in the structure's order."], "caution": "Some of these results are doubtful; see the notes after them.", "structure": {"cell": {"a": 4.227, "b": 16.037, "c": 8.949}, "sites": [["Y", "4a", 0, 0, 0], ["Y", "4c", 0, 0.1976, 0.25], ["Ag", "4c", 0, 0.5521, 0.25], ["Zn", "4c", 0, 0.393, 0.25], ["Zn", "8f", 0, 0.1873, 0.6087], ["Zn", "8f", 0, 0.3481, 0.5198]], "relaxed_in": "r²SCAN", "starting_structure": "a calculated one from the Alexandria database"}, "values": {"sites": {"Y1": {"Vzz_1e21_V_per_m2": -5.61, "asymmetry": 0.71}, "Y2": {"Vzz_1e21_V_per_m2": -3.31, "asymmetry": 0.49}, "Ag": {"Vzz_1e21_V_per_m2": 9.63, "asymmetry": 0.26}, "Zn1": {"Vzz_1e21_V_per_m2": 3.47, "asymmetry": 0.4, "Vzz_axis": "along a", "isotope": "67Zn", "quadrupole_coupling_size_MHz": 10.2, "highest_NQR_line_MHz": 2.98}, "Zn2": {"Vzz_1e21_V_per_m2": 4.0, "asymmetry": 0.26, "Vzz_axis": "at 85° to its shortest bond (to Zn)", "isotope": "67Zn", "quadrupole_coupling_size_MHz": 11.8, "highest_NQR_line_MHz": 3.49}, "Zn3": {"Vzz_1e21_V_per_m2": 3.4, "asymmetry": 0.27, "Vzz_axis": "towards a neighbouring Zn", "isotope": "67Zn", "quadrupole_coupling_size_MHz": 10.0, "highest_NQR_line_MHz": 2.97}}}, "ground_state": {"method": "r²SCAN", "program": "dft", "energy_above_hull_meV_per_atom": 38, "magnetic_order": "none"}, "notes_on_the_results": {"notes": ["At Y1, Y2 and Ag, a coarser mesh of k-points may change the gradient by up to a quarter, or by 0.04 × 10²¹ V/m² where it is small."]}, "run_times": {"this_property": ["r²SCAN single point with electric field gradients, 2 runs (16 atoms): 18 s (270 k-points) and 25 s (600 k-points) on 16 vCPUs."]}}